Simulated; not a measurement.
{"material": "amorphous Al₅₀Si₃₄B₁₆ oxide", "nominal_atomic_percent": {"Al": 18.73, "B": 5.99, "O": 62.55, "Si": 12.73}, "how_its_cells_were_made": "The learned potential PET-MAD-S 1.6 cooled 6 melts of about 100 atoms (starting temperature 3700 to 4400 K) at 100 to 120 K/ps, with its pressure corrected to DFT's, to 45% of their starting temperature, and then to 300 K in a few ps. VASP, in r²SCAN+rVV10 without spin, then relaxed each glass's atoms and volume at 0 K. Springs kept the hot anions from pairing. So fast a quench leaves more disorder than a real glass has, and the composition may really crystallise or unmix.", "cell": "Number 5 of 6. One cell's values scatter about the glass's.", "atoms_in_the_cell": {"Al": 20, "B": 6, "O": 65, "Si": 13}, "structure": {"method": "A learned potential's quench, last relaxed in r²SCAN+rVV10 by our DFT code.", "cubic_cell_side_angstrom": 11.001, "positions_angstrom": {"Al": [[4.47, 2.42, 4.8], [8.63, 3.53, 0.52], [9.84, 4.32, 8.83], [2.81, 1.92, 8.58], [0.32, 2.61, 6.59], [1.72, 4.43, 7.91], [2.24, 10.09, 2.11], [1.54, 10.34, 6.9], [4.55, 0.06, 6.77], [0.37, 5.43, 10.93], [2.93, 7.7, 8.53], [8.15, 10.9, 3.91], [8.43, 1.57, 9.61], [1.57, 4.43, 4.43], [2.3, 1.96, 3.22], [9.07, 6.92, 7.49], [4.96, 6.89, 6.23], [8.87, 3.98, 6.03], [8.42, 6.12, 10.6], [10.11, 6.48, 4.75]], "B": [[4.42, 6.48, 1.83], [3.46, 6.54, 3.96], [3.82, 10.51, 4.26], [6.99, 2.4, 4.83], [3.48, 9.52, 10.6], [2.23, 5.66, 1.92]], "O": [[6.3, 7.26, 5.3], [5.94, 3.35, 8.48], [2.38, 5.74, 3.36], [1.29, 2.55, 8.06], [1.96, 8.63, 7.37], [3.59, 1.76, 10.08], [7.69, 1.88, 0.24], [9.85, 3.34, 7.33], [0.14, 10.6, 7.85], [0.49, 7.09, 10.62], [2.95, 0.42, 7.52], [9.23, 5.67, 6.15], [5.08, 5.38, 7.05], [3.09, 2.06, 1.69], [0.84, 3.08, 3.35], [9.16, 9.25, 9.22], [8.82, 7.46, 4.22], [4.97, 5.38, 9.73], [7.33, 10.35, 10.83], [3.05, 10.32, 0.55], [7.53, 0.2, 2.32], [1.16, 9.96, 5.25], [7.51, 1.39, 8.14], [6.76, 8.31, 9.23], [9.08, 3.18, 9.83], [9.39, 3.29, 2.06], [10.72, 7.33, 7.83], [0.48, 9.74, 10.32], [7.34, 9.59, 4.64], [4.96, 3.5, 0.59], [1.26, 4.98, 1.34], [3.22, 6.24, 1.19], [4.23, 10.03, 5.45], [5.38, 0.91, 0.86], [3.48, 6.67, 5.27], [5.97, 2.92, 4.13], [3.67, 0.96, 4.21], [5.74, 10.31, 7.72], [10.78, 5.18, 3.75], [7.25, 3.24, 6.15], [0.52, 4.71, 9.27], [4.61, 9.61, 9.89], [3.51, 9.77, 3.21], [0.66, 6.99, 5.42], [3.05, 3.33, 4.38], [7.61, 1.28, 4.86], [5.54, 6.12, 1.19], [9.83, 0.66, 9.84], [2.12, 6.27, 7.79], [1.32, 0.4, 3.04], [1.15, 4.2, 6.17], [9.69, 5.13, 0.26], [4.44, 6.92, 3.11], [4.56, 7.9, 7.85], [8.21, 8.17, 6.73], [1.3, 8.69, 1.62], [9.89, 10.88, 3.99], [8.74, 5.79, 8.84], [5.17, 1.77, 6.5], [9.53, 3.19, 4.66], [0.64, 1.38, 5.46], [3.38, 3.76, 8.25], [7.27, 4.76, 0.07], [2.65, 8.38, 10.19], [8.25, 7.72, 0.16]], "Si": [[4.84, 4.53, 8.35], [0.38, 0.11, 4.43], [5.49, 9.06, 8.64], [7.67, 8.14, 5.19], [5.63, 4.87, 0.15], [4.21, 2.0, 0.55], [7.91, 8.97, 10.2], [1.0, 7.31, 6.93], [1.1, 8.47, 0.05], [10.41, 10.31, 9.24], [6.52, 2.34, 7.37], [6.96, 0.55, 0.92], [10.29, 3.64, 3.31]]}}, "density": {"method": "The volume that VASP's r²SCAN+rVV10 gave after the learned potential's quench.", "known_error": "It was 4% from the measured density (root mean square) in 45 oxide glasses and dense films.", "g_per_cm3": 2.51}, "thermal_conductivity": {"method": "Calculated by the harmonic theory of Allen and Feldman, in r²SCAN+rVV10 without spin, by our plane-wave PAW DFT code. That relaxed the cell's atoms again at its volume, to 0.003 eV/Å, and found its force constants by perturbation theory, at 500 eV and Γ. They were interpolated to 4×4×4 wavevectors, with the long-ranged forces of the Born charges. A mode's diffusivity sums its couplings to the others by the heat flux, and we gave that sum's delta function a Gaussian's standard deviation of 1.5 meV, which is four spacings of the lower half of the modes. The modes have Bose–Einstein statistics, and the structure is frozen at every temperature. Anharmonicity, the long free paths of sound waves, any electrons' heat and a film's interfaces are left out.", "known_error": "It usually reads low, and it failed its check on films. For about 55 bulk oxide glasses at room temperature, it gave a median 0.8 of the measured value, and 0.65 to 1.1 for eight in ten. About a quarter of those were measured as diffusivities, which we multiplied by our own heat capacities. For 19 oxide and nitride films the median was 0.8 too, but that range was 0.5 to 1.6, and it predicted the changes between one laboratory's films no better than assuming none. In–Zn and In–Ga–Zn oxides read 0.45 to 0.75, and no oxide of Hf or Zr could be checked. Other temperatures are nearly unchecked, and the cold values can be much lower still, as Si₃N₄'s was at 100 K.", "at_300_k_w_per_m_k": 0.95, "along_x_y_and_z_at_300_k_w_per_m_k": [0.957, 0.873, 1.02], "by_temperature_w_per_m_k": {"100 K": 0.455, "150 K": 0.644, "200 K": 0.779, "250 K": 0.877, "300 K": 0.95, "400 K": 1.05, "500 K": 1.1, "600 K": 1.14}}, "dielectric_response": {"method": "Perturbation theory in r²SCAN+rVV10 by our DFT code, on a shifted 2×2×2 mesh, with the ions' part from the harmonic modes at Γ. One soft mode can dominate that part in a cell.", "known_error": "These weren't themselves checked against measurements. In 356 oxide cells both constants were a median 2% above those of a method in VASP, whose static constant erred by about 25% against measured oxides. That one was 1.6 to 1.8 times too high for five of nine films with much La or Zr, and only 0.4 to 0.6 of the four highest measured constants, those of Nb₂O₅, SrTa₂O₆, LaLuO₃ and a bismuth borate.", "electronic_dielectric_constant": 2.4, "static_dielectric_constant": 5.5, "mean_born_charges_e": {"Al": 2.69, "B": 2.11, "O": -1.66, "Si": 3.17}}, "run_times": ["r²SCAN+rVV10 relaxation, perturbation theory with a field and Allen–Feldman sums in our DFT code (104 atoms): 427 s on 16 vCPUs (AMD EPYC)."]}